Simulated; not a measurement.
{"formula": "BS", "space_group": "R3m", "property": "orbital make-up of the electronic states", "method": {"name": "r²SCAN+rVV10, with Löwdin's projections of the states", "program": "our DFT code", "known_error": "In our tests on 61 crystals, our DFT code and VASP agreed within 0.05 eV on a centre and 1 point on a share nine times in ten, but another choice of orbitals often changes a share by 10 to 60% of itself, and typically moves a centre by 0.1 eV, or by 0.3 for an early metal's d and 0.7 for a metal's p."}, "notes": ["Our DFT code projects the states on free atoms' orbitals, made orthogonal by Löwdin's method, and our own script averages over energy, so counts and shares are approximate.", "A shell's centre is the mean energy of the middle 80% of its filled states, over all its element's atoms, and its marks are the means around their 10% and 90% points. Its count includes its share of the bonds, so a formally empty shell has one too.", "Energies are from the valence-band top, and states are counted down to −17 eV. A shell may have gaps between its marks, so its centre is a mean and needn't be a level. Weight in a distant band can pull a mark far out, and the centre too.", "The shares of the highest filled and the lowest empty state are means over any states that are degenerate with them. Those within 0.3 eV can differ, since a flatter band nearby can outweigh that state.", "The remaining notes are on the crystal's structure and ground state.", "The gap in r²SCAN+rVV10 is typically 20 to 30% too narrow, by our tests."], "caution": "Some of these results are doubtful; see the notes after them.", "values": {"filled_shells": {"B 2p": {"electrons_per_atom": 2.4, "centre_eV": null, "lower_mark_eV": null, "upper_mark_eV": -2.2}, "S 3p": {"electrons_per_atom": 4.1, "centre_eV": -4.81, "lower_mark_eV": -9.1, "upper_mark_eV": -2.2}}, "shares_within_0.3_eV_of_the_valence_band_top_percent": {"S 3p": 60, "B 2p": 33, "the rest": 7}, "shares_within_0.3_eV_of_the_conduction_band_bottom_percent": {"B 2p": 37, "S 3p": 25, "the rest": 38}, "shares_of_the_highest_filled_state_percent": {"S 3p": 62, "B 2p": 32, "the rest": 6}, "shares_of_the_lowest_empty_state_percent": {"B 2p": 37, "S 3p": 19, "the rest": 44}}, "structure": {"cell": {"a": 3.035, "c": 20.69}, "sites": [["B", "3a", 0, 0, 0], ["B", "3a", 0, 0, 0.0833], ["S", "3a", 0, 0, 0.2925], ["S", "3a", 0, 0, 0.4575]], "relaxed_in": "r²SCAN+rVV10", "starting_structure": "a calculated one from the Alexandria database"}, "ground_state": {"method": "r²SCAN+rVV10", "program": "our DFT code", "energy_above_hull_meV_per_atom": 10, "magnetic_order": "none"}, "notes_on_the_results": {"notes": ["Part of B 2p lies far down, among the s bands, which pull its lower mark down to −15.0 eV, and can pull its centre too, which comes out at −6.30 eV, so neither is given as a value.", "The rest of the states lies in shells that aren't named, such as most elements' outer s, or in no orbital, as between the atoms. At the lowest empty state it is so large that the named shells are a poor description.", "The remaining notes are on the crystal's structure and ground state.", "The crystal's relaxation began in space group Cm with 4 atoms in the primitive cell, and ended within 0.03 Å of the higher symmetry of space group R3m.", "The crystal lies 10 meV per atom above another structure of this formula, one from our own calculations in space group C2/m."]}, "run_times": {"this_property": ["Our DFT code, r²SCAN+rVV10 single point with density of states (4 atoms, 400 k-points, 3,872-point k-mesh for the density of states): 12 s on 16 vCPUs (AMD EPYC)."]}}